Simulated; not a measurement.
{"formula": "La3Ni7Ru2", "space_group": "R-3m", "property": "Mössbauer parameters", "of": {"nucleus": "99Ru"}, "method": {"name": "r²SCAN", "program": "dft", "known_error": "In our tests its isomer shifts missed 11 measured ones by 0.06 mm/s on average, of a range of 1.9."}, "notes": ["The parameters are for atoms at rest. Velocities are for the γ ray of 89.4 keV. The coupling is eQVzz, for the excited level's tabulated quadrupole moment Q of +231 mb (Stone, IAEA, INDC(NDS)-0833, 2021).", "The isomer shift is against Ru metal, from the density at the nucleus by a straight line that is fitted to the measured shifts of 11 sites. Four of those are complex ions, which we calculated in salts of our own choice. We haven't compared this nucleus's calculated couplings with measured ones."], "values": {"sites": {"Ru": {"isomer_shift_mm_per_s": -0.18, "quadrupole_coupling_mm_per_s": -0.19, "Vzz_1e21_V_per_m2": -2.43, "asymmetry": 0, "Vzz_axis": "along c"}}}, "structure": {"cell": {"a": 5.036, "c": 25.51}, "sites": [["La", "3a", 0, 0, 0], ["La", "6c", 0, 0, 0.1375], ["Ni", "3b", 0, 0, 0.5], ["Ni", "18h", 0.166, 0.834, 0.4153], ["Ru", "6c", 0, 0, 0.3319]], "relaxed_in": "r²SCAN", "starting_structure": "a calculated one from the Alexandria database"}, "ground_state": {"method": "r²SCAN", "program": "dft", "energy_above_hull_meV_per_atom": 46, "magnetic_order": "none"}, "notes_on_the_results": {"notes": ["By Löwdin's projections, Ru's d orbitals hold 7.43 electrons, and dxy + dx²−y² − (dxz + dyz)/2 − dz² is +0.27, with z along the axis of Vzz. These counts move charge from anions to cations, so they compare only between sites with like neighbours, and to about 0.03 electron. A positive imbalance makes Vzz more positive, but uneven p orbitals, which aren't counted, often outweigh it."]}, "run_times": {"this_property": ["r²SCAN single point with electric field gradients (12 atoms, 1,323 k-points): 26 s on 16 vCPUs (Intel Xeon).", "r²SCAN single point with electric field gradients (12 atoms, 500 k-points): 61 s on 4 vCPUs (Intel Xeon).", "r²SCAN single point (12 atoms, 500 k-points): 38 s on 4 vCPUs (AMD EPYC).", "Together these used 14 vCPU-minutes."]}}